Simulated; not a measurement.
{"series": "Core levels after a step on several surfaces: first Hf(NMe₂)₄ binds at X–H and loses NMe₂ as HNMe₂; then the grafted group loses NMe₂ as HNMe₂ to another X–H; and in this step the grafted group loses NMe₂ as HNMe₂ to another X–H", "what_changes": "the surface", "about": "These values are gathered from the members' own records, and the series may have further members that aren't given here. A pair of members is compared in the methods that have both. The methods disagree on it if two put it in opposite orders, each by more than any stated margin, and it's otherwise too close to tell if one is within that margin. Signs are counted likewise. A percentage is null where the mean size is within the margin. Agreement between methods doesn't show that they're right.", "quantities": [{"quantity": "Hf 4f7/2 binding energy from the clean face's vacuum level, in eV", "methods_and_checks": ["Plane-wave PAW DFT in VASP 6.6.1, as the difference of total energies with and without a core hole, corrected on a surface for the hole's periodic images. Each functional takes the same structure, which r²SCAN+rVV10 in our DFT code relaxed, mostly from a learned potential's proposal. Each element's binding energies are tied to one measured line, so the functionals' agreement on their size shows little, and it's their changes between members that test them. The runs have a frozen core, and on our test molecules r²SCAN's 2p shifts of Al, Si, P and S were on average 6 to 7% larger than all-electron PySCF's, by up to 0.6 eV, and some metals' were off by as large a share or more. A small shift whose initial- and final-state parts nearly cancel can be off by a larger one. A member with unlike atoms of an element gives the sort that its note names. Unless the quantity names an element, that atom can be of another element from one member to the next, as the one that binds comes first. Outside metals each face has its own zero, its vacuum level, so a change of binding energy between faces includes that of their potentials, and spectra wouldn't show it as it stands. Members can differ in their site and coverage, and their own records have the known errors."], "members": [{"member": "hydroxylated monoclinic HfO₂(-111), with 2.3 terminal OH and 2.3 bridging OH per nm²", "note": "4f7/2 of Hf in C2H6HfN, bonded to N, and to 4 O of the surface; its sort is unchecked against measurements", "r²SCAN": 20.22, "HSE06": 20.2, "PBEsol": 19.95}, {"member": "hydroxylated monoclinic HfO₂(001), with 7.6 bridging OH per nm²", "note": "4f7/2 of Hf in C2H6HfN, bonded to N, and to 4 O of the surface; its sort is unchecked against measurements", "r²SCAN": 20.44, "HSE06": 20.42, "PBEsol": 20.14}], "agreement": {"margin": 0.1, "all methods": {"on_each_member's_sign": {"agree": 2, "disagree": 0}, "on_each_pair's_order": {"agree": 1, "disagree": 0}}, "HSE06 against r²SCAN": {"on_each_member's_sign": {"agree": 2, "disagree": 0}, "on_each_pair's_order": {"agree": 1, "disagree": 0}, "mean_difference": -0.02, "mean_absolute_difference_as_percent_of_the_mean_size": 0.1, "mean_absolute_difference_in_changes_between_members_as_percent_of_their_mean_size": 0.0}, "PBEsol against r²SCAN": {"on_each_member's_sign": {"agree": 2, "disagree": 0}, "on_each_pair's_order": {"agree": 1, "disagree": 0}, "mean_difference": -0.285, "mean_absolute_difference_as_percent_of_the_mean_size": 1.4, "mean_absolute_difference_in_changes_between_members_as_percent_of_their_mean_size": 13.6}}}, {"quantity": "N 1s binding energy from the clean face's vacuum level, in eV", "methods_and_checks": ["Plane-wave PAW DFT in VASP 6.6.1, as the difference of total energies with and without a core hole, corrected on a surface for the hole's periodic images. Each functional takes the same structure, which r²SCAN+rVV10 in our DFT code relaxed, mostly from a learned potential's proposal. Each element's binding energies are tied to one measured line, so the functionals' agreement on their size shows little, and it's their changes between members that test them. The runs have a frozen core, and on our test molecules r²SCAN's 2p shifts of Al, Si, P and S were on average 6 to 7% larger than all-electron PySCF's, by up to 0.6 eV, and some metals' were off by as large a share or more. A small shift whose initial- and final-state parts nearly cancel can be off by a larger one. A member with unlike atoms of an element gives the sort that its note names. Unless the quantity names an element, that atom can be of another element from one member to the next, as the one that binds comes first. Outside metals each face has its own zero, its vacuum level, so a change of binding energy between faces includes that of their potentials, and spectra wouldn't show it as it stands. Members can differ in their site and coverage, and their own records have the known errors."], "members": [{"member": "hydroxylated monoclinic HfO₂(-111), with 2.3 terminal OH and 2.3 bridging OH per nm²", "note": "1s of N in C2H6HfN, bonded to 2 C and Hf; its sort is unchecked against measurements", "r²SCAN": 402.47, "HSE06": 402.53, "PBEsol": 402.62}, {"member": "hydroxylated monoclinic HfO₂(001), with 7.6 bridging OH per nm²", "note": "1s of N in C2H6HfN, bonded to 2 C and Hf; its sort is unchecked against measurements", "r²SCAN": 402.35, "HSE06": 402.41, "PBEsol": 402.48}], "agreement": {"margin": 0.1, "all methods": {"on_each_member's_sign": {"agree": 2, "disagree": 0}, "on_each_pair's_order": {"agree": 1, "disagree": 0}}, "HSE06 against r²SCAN": {"on_each_member's_sign": {"agree": 2, "disagree": 0}, "on_each_pair's_order": {"agree": 1, "disagree": 0}, "mean_difference": 0.06, "mean_absolute_difference_as_percent_of_the_mean_size": 0.0, "mean_absolute_difference_in_changes_between_members_as_percent_of_their_mean_size": 0.0}, "PBEsol against r²SCAN": {"on_each_member's_sign": {"agree": 2, "disagree": 0}, "on_each_pair's_order": {"agree": 1, "disagree": 0}, "mean_difference": 0.14, "mean_absolute_difference_as_percent_of_the_mean_size": 0.0, "mean_absolute_difference_in_changes_between_members_as_percent_of_their_mean_size": 16.7}}}, {"quantity": "C 1s binding energy from the clean face's vacuum level, in eV", "methods_and_checks": ["Plane-wave PAW DFT in VASP 6.6.1, as the difference of total energies with and without a core hole, corrected on a surface for the hole's periodic images. Each functional takes the same structure, which r²SCAN+rVV10 in our DFT code relaxed, mostly from a learned potential's proposal. Each element's binding energies are tied to one measured line, so the functionals' agreement on their size shows little, and it's their changes between members that test them. The runs have a frozen core, and on our test molecules r²SCAN's 2p shifts of Al, Si, P and S were on average 6 to 7% larger than all-electron PySCF's, by up to 0.6 eV, and some metals' were off by as large a share or more. A small shift whose initial- and final-state parts nearly cancel can be off by a larger one. A member with unlike atoms of an element gives the sort that its note names. Unless the quantity names an element, that atom can be of another element from one member to the next, as the one that binds comes first. Outside metals each face has its own zero, its vacuum level, so a change of binding energy between faces includes that of their potentials, and spectra wouldn't show it as it stands. Members can differ in their site and coverage, and their own records have the known errors."], "members": [{"member": "hydroxylated monoclinic HfO₂(-111), with 2.3 terminal OH and 2.3 bridging OH per nm²", "note": "1s of C in C2H6HfN, bonded to 3 H and N; its sort is unchecked against measurements", "r²SCAN": 290.45, "HSE06": 290.5, "PBEsol": 290.41}, {"member": "hydroxylated monoclinic HfO₂(001), with 7.6 bridging OH per nm²", "note": "1s of C in C2H6HfN, bonded to 3 H and N; its sort is unchecked against measurements", "r²SCAN": 290.19, "HSE06": 290.23, "PBEsol": 290.15}], "agreement": {"margin": 0.1, "all methods": {"on_each_member's_sign": {"agree": 2, "disagree": 0}, "on_each_pair's_order": {"agree": 1, "disagree": 0}}, "HSE06 against r²SCAN": {"on_each_member's_sign": {"agree": 2, "disagree": 0}, "on_each_pair's_order": {"agree": 1, "disagree": 0}, "mean_difference": 0.045, "mean_absolute_difference_as_percent_of_the_mean_size": 0.0, "mean_absolute_difference_in_changes_between_members_as_percent_of_their_mean_size": 3.8}, "PBEsol against r²SCAN": {"on_each_member's_sign": {"agree": 2, "disagree": 0}, "on_each_pair's_order": {"agree": 1, "disagree": 0}, "mean_difference": -0.04, "mean_absolute_difference_as_percent_of_the_mean_size": 0.0, "mean_absolute_difference_in_changes_between_members_as_percent_of_their_mean_size": 0.0}}}, {"quantity": "shift from the substrate's own line, of a surface atom that the species has changed, in eV", "methods_and_checks": ["Plane-wave PAW DFT in VASP 6.6.1, as the difference of total energies with and without a core hole, corrected on a surface for the hole's periodic images. Each functional takes the same structure, which r²SCAN+rVV10 in our DFT code relaxed, mostly from a learned potential's proposal. Each element's binding energies are tied to one measured line, so the functionals' agreement on their size shows little, and it's their changes between members that test them. The runs have a frozen core, and on our test molecules r²SCAN's 2p shifts of Al, Si, P and S were on average 6 to 7% larger than all-electron PySCF's, by up to 0.6 eV, and some metals' were off by as large a share or more. A small shift whose initial- and final-state parts nearly cancel can be off by a larger one. A member with unlike atoms of an element gives the sort that its note names. Unless the quantity names an element, that atom can be of another element from one member to the next, as the one that binds comes first. Outside metals each face has its own zero, its vacuum level, so a change of binding energy between faces includes that of their potentials, and spectra wouldn't show it as it stands. Members can differ in their site and coverage, and their own records have the known errors."], "members": [{"member": "hydroxylated monoclinic HfO₂(-111), with 2.3 terminal OH and 2.3 bridging OH per nm²", "note": "1s of surface O bonded to Hf, and to Hf of the species; its sort is unchecked against measurements", "r²SCAN": -0.87, "HSE06": -0.88, "PBEsol": -0.85}, {"member": "hydroxylated monoclinic HfO₂(001), with 7.6 bridging OH per nm²", "note": "1s of surface O bonded to Hf, and to Hf of the species; its sort is unchecked against measurements", "r²SCAN": -1.03, "HSE06": -1.05, "PBEsol": -0.97}], "agreement": {"margin": 0.1, "all methods": {"on_each_member's_sign": {"agree": 2, "disagree": 0}, "on_each_pair's_order": {"agree": 1, "disagree": 0}}, "HSE06 against r²SCAN": {"on_each_member's_sign": {"agree": 2, "disagree": 0}, "on_each_pair's_order": {"agree": 1, "disagree": 0}, "mean_difference": -0.015, "mean_absolute_difference_as_percent_of_the_mean_size": 1.6, "mean_absolute_difference_in_changes_between_members_as_percent_of_their_mean_size": 6.3}, "PBEsol against r²SCAN": {"on_each_member's_sign": {"agree": 2, "disagree": 0}, "on_each_pair's_order": {"agree": 1, "disagree": 0}, "mean_difference": 0.04, "mean_absolute_difference_as_percent_of_the_mean_size": 4.2, "mean_absolute_difference_in_changes_between_members_as_percent_of_their_mean_size": 25.0}}}]}